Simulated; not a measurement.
{"fragment": "SiBr2I2", "formula": "SiBr2I2", "face": "Mo₅Si₃(110)", "about": "Part of a network of reactions for the thermal atomic layer deposition of Mo5Si3 on itself. The slab was cut from the crystal at rev-vdW-DF2's lattice (a = 9.661, c = 4.905 Å), and is 6.8 Å thick, with its lowest 39% of atoms held and Si outermost. In rev-vdW-DF2 it had the lowest surface energy of 18 endings of 3 low-index faces that aren't polar, each in its smallest cell, at chemical potentials midway between those of the film's equilibria with its two neighbouring solids. In rev-vdW-DF2's tests of this slab with Cl, CO and an adatom, a finer k-mesh than the energies' moved an energy of adsorption by up to 0.01 eV (0.7%), a wider cell (where the site was the same) by 0.010 eV (0.5%), and more held layers by 0.11 eV (5.8%), where the percentages are of those energies' mean size.", "method": "Plane-wave PAW DFT. rev-vdW-DF2 made the structures and vibrations, from starts that learned potentials proposed, and r²SCAN+rVV10, optB88-vdW and RPBE are single points on those structures. optB88-vdW is close kin to rev-vdW-DF2, so their agreement shows little, and RPBE has no dispersion, so it binds large fragments too weakly. A star marks what is adsorbed. Each fragment is alone in its cell on a clean face, where a film that grows is crowded and rough. Energies are electronic, with no zero-point energy unless they say so. The slab is Mo30Si24, with its lowest 21 atoms held, in a cell of 1.01 nm² by 25 Å, with a dipole correction. Its k-mesh is 2×2 shifted for structures and 3×3 for energies, which are extrapolated from a Gaussian smearing of 0.2 eV. Each energy had a search for lower electronic states. rev-vdW-DF2's also tested for a magnet, and the other methods have spin only where it found one. Free molecules and solids were relaxed in rev-vdW-DF2 too, in cells and meshes of their own, and each method has one cutoff for them and the slab. Atoms count as bonded within 1.22 times the sum of their covalent radii plus 0.1 Å, and hollows of different stacking aren't told apart. Wavenumbers are with the slab held still, so by the reduced mass the stretch of a bond to one of its atoms is too low, by up to about half where that atom is much the lighter.", "search": "The learned potential PET-MAD relaxed 112 starts, which were made by bringing the free molecule down onto the face, so a form that lies behind a barrier isn't among them. It then tried 96 changes to the lowest. Another learned potential relaxed 144 more starts. DFT relaxed 5 of the proposed structures.", "known_errors": ["Against 9 binding energies of H, O and small molecules on Ru, Rh and Ir, derived from measurements, the mean absolute error was 0.33 eV (29% of the mean size) in rev-vdW-DF2, 0.49 (43%) in r²SCAN+rVV10, 0.33 (29%) in optB88-vdW and 0.29 (25%) in RPBE. In rev-vdW-DF2, all of them were too strong. RPBE's error is mostly that of NH₃ and two alkanes, which it binds too weakly or not at all. In rev-vdW-DF2, 7 differences between them of over 0.2 eV (0.61 on average) were 25% off, and 100% had the right sign. So rev-vdW-DF2 missed our pass mark (0.2 eV and 25%, with differences under 50% off and 85% right in sign). Trends between faces are barely tested. No measured case had a halogen, a precursor or a large ligand, or was on Mo or a compound.", "A random 75 early fragments were searched again, about three times as hard and from another seed. In rev-vdW-DF2 that found a state over 0.1 eV lower (3% of a mean formation energy) in 6 of them, by at most 0.8 eV. The larger ones among them had had about 50 to 65 starts on PET-MAD, where later ones have 112."], "adsorption_energy_eV": {"reaction": "SiBr2I2(g) → SiBr2I2*", "rev-vdW-DF2": -2.48, "r²SCAN+rVV10": -2.42, "optB88-vdW": -2.44, "RPBE": -0.62, "range": "1.86 eV, 93% of their mean size (0.06 eV without RPBE)", "signs": "agree"}, "formation_energy_eV": {"reaction": "2 HBr(g) + SiH4(g) + 2 HI(g) → SiBr2I2* + 4 H2(g)", "rev-vdW-DF2": -5.3, "r²SCAN+rVV10": -5.35, "optB88-vdW": -5.34, "RPBE": -3.09, "range": "2.26 eV, 47% of their mean size (0.05 eV without RPBE)", "signs": "agree"}, "desorption": {"about": "Whole, by detailed balance with an ideal gas, assuming that every collision sticks with no barrier, on 15 sites a nm². It may react sooner. The adsorbate's atoms vibrate harmonically on a rigid slab, with imaginary modes and those under 50 cm⁻¹ raised to that, which understates the entropy of what is loosely bound.", "°C": [200, 300, 400], "rev-vdW-DF2_zero_point_change_on_adsorbing_eV": 0.0, "free_energy_of_adsorption_at_10_Pa_eV": {"rev-vdW-DF2": [-1.08, -0.8, -0.52], "r²SCAN+rVV10": [-1.01, -0.73, -0.46], "optB88-vdW": [-1.04, -0.76, -0.48], "RPBE": [0.79, 1.07, 1.34]}, "log10_rate_constant_per_s": {"rev-vdW-DF2": [-7.9, -3.5, -0.4], "r²SCAN+rVV10": [-7.2, -2.9, 0.1], "optB88-vdW": [-7.4, -3.1, -0.1], "RPBE": [12.0, 12.9, 13.6], "range": [19.9, 16.4, 14.0], "range_without_RPBE": [0.7, 0.6, 0.5]}}, "in_rev-vdW-DF2": {"bonded": "Si to 1 Si; I to 2 Mo (×2)", "bonds_to_the_slab_Å": {"Si2–Si(s)": [2.58], "I4–Mo(s)": [2.81, 2.81], "I5–Mo(s)": [2.81, 2.81]}, "own_bonds_Å": {"Br1–Si2": 2.31, "Si2–Br3": 2.31, "Si2–I4": 2.8, "Si2–I5": 2.8}, "bader_charge_e": -0.58, "bader_charges_e": {"Br1": -0.61, "Si2": 1.19, "Br3": -0.61, "I4": -0.27, "I5": -0.27}, "work_function_eV": {"clean": 4.92, "with_it": 4.83}, "d_band_centre_of_the_bonded_atoms_when_clean_eV": -0.32, "largest_move_of_a_slab_atom_Å": 0.15, "wavenumbers_cm-1": "31 45 57 59 71 87 94 95 96 118 126 128 201 348 363", "poses_and_their_eV_above_it_on_the_structures_mesh": [["Si to 1 Si; I to 2 Mo (×2)", 0.0], ["I to 2 Mo", 1.7]], "structure_Å": "Br1 0.00 0.00 3.12; Si2 -1.27 -1.37 1.76; Br3 -2.54 -2.74 3.12; I4 -3.32 0.53 1.51; I5 0.77 -3.27 1.51; Si(s) -1.27 -1.37 -0.83; Mo(s) -2.17 1.31 -0.93; Mo(s) -4.01 -0.67 -0.93; Mo(s) 1.46 -2.07 -0.93; Mo(s) -0.38 -4.05 -0.93"}, "run_times": ["a search for a fragment's poses with the learned potential PET-MAD (59 atoms): 517 s on 16 vCPUs (AMD EPYC).", "relaxations with a learned potential, and not DFT (59 atoms): 14 s on one shared H100.", "rev-vdW-DF2 relaxation of a slab, 6 runs (54 to 59 atoms): 20 to 241 s each on 16 vCPUs (AMD EPYC, Intel Xeon).", "rev-vdW-DF2 single point on a slab, with a search for lower electronic states, 3 runs (54 to 59 atoms): 17 to 504 s each on 16 vCPUs (AMD EPYC, Intel Xeon).", "r²SCAN+rVV10 single point on a slab, with a search for lower electronic states, 2 runs (54 to 59 atoms): 51 to 236 s each on 16 vCPUs (AMD EPYC, Intel Xeon).", "optB88-vdW single point on a slab, with a search for lower electronic states, 2 runs (54 to 59 atoms): 28 to 41 s each on 16 vCPUs (AMD EPYC, Intel Xeon).", "RPBE single point on a slab, with a search for lower electronic states, 2 runs (54 to 59 atoms): 18 to 41 s each on 16 vCPUs (AMD EPYC, Intel Xeon).", "rev-vdW-DF2 force constants of an adsorbate by finite differences in the DFT code (59 atoms): 257 s on 16 vCPUs (AMD EPYC)."]}